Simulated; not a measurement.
{"formula": "Ag2B4O7", "space_group": "P-1", "property": "effective masses", "method": {"name": "r²SCAN without spin–orbit coupling or phonons, as the bare bands' conductivity masses, averaged over each edge's carriers at 300 K", "program": "The DFT code and BoltzTraP2 26.3.1", "known_error": "We have no test on bands as narrow as its holes', whose masses depend strongly on the functional, and whose real carriers often hop as small polarons, while in our tests the electrons' masses of 12 semiconductors were 8% off HSE06's."}, "notes": ["A carrier's mass is the harmonic mean over directions.", "The distance to the next band is the least at one k-point, among the states within 0.1 eV of the edge.", "A density-of-states mass gives the effective density of states at 300 K, and can lie under the conductivity mass where a band isn't parabolic.", "Values are capped at 50 mₑ. A heavier mass is only rough, and the interpolation's noise can make it far too light.", "Coordinates of k are in the reciprocal axes of the conventional cell.", "The remaining notes are on the crystal's structure and ground state.", "r²SCAN puts Cu's and Ag's filled d levels too high, so such a compound's gap is typically 0.8 to 1.5 eV too narrow, and can close."], "caution": "Some of these results are doubtful; see the notes after them.", "values": {"electron_mass_mₑ": 0.65, "electron_masses_by_direction_mₑ": {"at 4° from the normal to the ab plane": 0.62, "at 7° from a": 0.64, "at 6° from b": 0.71}, "electron_density_of_states_mass_mₑ": 0.64, "effective_density_of_conduction_states_at_300_K_per_cm3": 1.3e+19, "conduction_bottom_at": "Γ", "distance_to_the_next_conduction_band_eV": 1.02, "hole_mass_mₑ": 42, "hole_masses_by_direction_mₑ": {"at 27° from a": 23, "at 18° from the normal to the ab plane": "over 50", "at 14° from b": "over 50"}, "hole_density_of_states_mass_mₑ": 18, "effective_density_of_valence_states_at_300_K_per_cm3": 1.9e+21, "valence_top_at": "near k = (0.28, −0.33, 0)", "distance_to_the_next_valence_band_eV": 0.0}, "structure": {"cell": {"a": 6.222, "b": 8.939, "c": 10.397, "alpha": 88.16, "beta": 74.96, "gamma": 78.23}, "sites": [["Ag", "2i", 0.0822, 0.1328, 0.0349], ["Ag", "2i", 0.1442, 0.5021, 0.0924], ["Ag", "2i", 0.2638, 0.9312, 0.4607], ["Ag", "2i", 0.3034, 0.617, 0.5299], ["B", "2i", 0.0136, 0.1395, 0.7383], ["B", "2i", 0.1183, 0.3047, 0.5521], ["B", "2i", 0.2841, 0.3043, 0.7475], ["B", "2i", 0.3223, 0.3018, 0.3207], ["B", "2i", 0.3578, 0.9176, 0.7288], ["B", "2i", 0.3944, 0.5508, 0.8094], ["B", "2i", 0.4028, 0.8378, 0.1554], ["B", "2i", 0.4881, 0.7685, 0.9074], ["O", "2i", 0.0394, 0.7759, 0.3793], ["O", "2i", 0.093, 0.2373, 0.8158], ["O", "2i", 0.1115, 0.345, 0.4238], ["O", "2i", 0.1808, 0.9139, 0.1793], ["O", "2i", 0.195, 0.007, 0.6782], ["O", "2i", 0.2635, 0.4437, 0.8239], ["O", "2i", 0.2749, 0.344, 0.6087], ["O", "2i", 0.2922, 0.2766, 0.191], ["O", "2i", 0.3349, 0.8985, 0.8621], ["O", "2i", 0.3688, 0.6368, 0.9216], ["O", "2i", 0.4617, 0.4255, 0.3109], ["O", "2i", 0.4574, 0.1614, 0.3637], ["O", "2i", 0.4646, 0.1974, 0.9702], ["O", "2i", 0.4945, 0.7997, 0.2618]], "relaxed_in": "r²SCAN", "starting_structure": "a calculated one from the Open Quantum Materials Database"}, "ground_state": {"method": "r²SCAN", "program": "dft", "energy_above_hull_meV_per_atom": 10, "magnetic_order": "none"}, "notes_on_the_results": {"notes": ["Holes, whose edge lies at a point near k = (0.28, −0.33, 0): 22.8 mₑ at 27° from a, 54 at 18° from the normal to the ab plane and 120 at 14° from b, with a harmonic mean of 42.3. Their density-of-states mass, with all bands and valleys, is 17.7 mₑ. At the edge's own wavevector, the next band lies 0.11 eV lower. Among the states within 0.1 eV of the edge, that vertical distance falls to zero.", "A check of the slopes at some points suggests that the interpolation makes the holes about 10% too heavy."]}, "run_times": {"this_property": ["r²SCAN single point with band energies, 6 runs (52 atoms, 18 k-points): from 9 s (bands at 1 k-point) to 1.9 min (bands at 320 k-points) on 16 vCPUs (AMD EPYC), summing to 5.9 min.", "BoltzTraP2, band interpolation and Boltzmann transport (52 atoms, 9 bands, 366 irreducible k-points): 6 s on 4 vCPUs (Intel Xeon).", "Together these used 94 vCPU-minutes."]}}